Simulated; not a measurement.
{"formula": "Sr2RhGa3", "space_group": "P6_3/mmc", "property": "electric field gradients and quadrupole couplings", "method": {"name": "r²SCAN", "program": "dft", "known_error": "In our tests on 74 crystals, 83 quadrupole couplings of various elements lay typically 10% from the measured ones, and within 25% four times in five, though small ones can be far off."}, "notes": ["The gradients are for atoms at rest. Vzz is the tensor's principal value of largest size. A coupling is the size of eQVzz/h, for the isotope's tabulated quadrupole moment Q (Stone, IAEA, INDC(NDS)-0833, 2021)."], "caution": "Some of these results are doubtful; see the notes after them.", "values": {"sites": {"Sr": {"Vzz_1e21_V_per_m2": 3.76, "asymmetry": 0.0, "isotope": "87Sr", "quadrupole_coupling_size_MHz": 27.8, "highest_NQR_line_MHz": 4.63}, "Rh": {"Vzz_1e21_V_per_m2": -2.64, "asymmetry": 0.0}, "Ga": {"Vzz_1e21_V_per_m2": -8.25, "asymmetry": 0.09, "Vzz_axis": "along c", "isotope": "69Ga", "quadrupole_coupling_size_MHz": 34.1, "highest_NQR_line_MHz": 17.1}}}, "structure": {"cell": {"a": 5.787, "c": 8.837}, "sites": [["Sr", "4f", "1/3", "2/3", 0.0505], ["Rh", "2a", 0, 0, 0], ["Ga", "6h", 0.8467, 0.6934, 0.25]], "relaxed_in": "r²SCAN", "starting_structure": "a calculated one from the Alexandria database"}, "ground_state": {"method": "r²SCAN", "program": "dft", "energy_above_hull_meV_per_atom": 79, "magnetic_order": "none"}, "notes_on_the_results": {"notes": ["By Löwdin's projections, Ga's p orbital along the axis of Vzz holds 0.84 electrons, and the two across it 0.66 each on average. These counts move charge from anions to cations, so they compare only between sites with like neighbours, and to about 0.03 electron. In our tests an imbalance of under 0.2 electron followed the gradient poorly.", "At Sr and Rh, a coarser mesh of k-points may change the gradient by up to a quarter, or by 0.04 × 10²¹ V/m² where it is small."]}, "run_times": {"this_property": ["r²SCAN single point with electric field gradients (12 atoms, 968 k-points): 12 s on 16 vCPUs (AMD EPYC).", "r²SCAN single point with electric field gradients (12 atoms, 486 k-points): 24 s on 4 vCPUs (AMD EPYC).", "r²SCAN single point (12 atoms, 486 k-points): 31 s on 4 vCPUs (AMD EPYC).", "Together these used 6.9 vCPU-minutes."]}}